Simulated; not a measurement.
{"formula": "Rb2TlTeS", "space_group": "P2_1/m", "property": "electric field gradients and quadrupole couplings", "method": {"name": "r²SCAN+rVV10", "program": "dft", "known_error": "In our tests on 74 crystals, 83 quadrupole couplings of various elements lay typically 10% from the measured ones, and within 25% four times in five, though small ones can be far off."}, "notes": ["The gradients are for atoms at rest. Vzz is the tensor's principal value of largest size. A coupling is the size of eQVzz/h, for the isotope's tabulated quadrupole moment Q (Stone, IAEA, INDC(NDS)-0833, 2021). A site's number counts its element's sites in the structure's order.", "Spin–orbit coupling is left out, which can move the gradients at and beside Tl and Te. In our tests it moved some heavy elements' by next to nothing, and Bi's in Bi₂Se₃ by over half.", "We haven't compared a gradient at Tl with measurement, so the known error doesn't cover it."], "caution": "Some of these results are doubtful; see the notes after them.", "structure": {"cell": {"a": 7.73, "b": 5.582, "c": 8.314, "beta": 92.32}, "sites": [["Rb", "2e", 0.1316, 0.25, 0.4504], ["Rb", "2e", 0.2161, 0.25, 0.999], ["Tl", "2e", 0.5524, 0.25, 0.6743], ["Te", "2e", 0.5998, 0.25, 0.2939], ["S", "2e", 0.8722, 0.25, 0.7674]], "relaxed_in": "r²SCAN+rVV10", "starting_structure": "a calculated one from the Alexandria database"}, "values": {"sites": {"Rb1": {"Vzz_1e21_V_per_m2": 2.53, "asymmetry": 0.15, "Vzz_axis": "towards a neighbouring Tl", "isotope": "87Rb", "quadrupole_coupling_size_MHz": 8.18, "highest_NQR_line_MHz": 4.11}, "Rb2": {"Vzz_1e21_V_per_m2": 3.41, "asymmetry": 0.18, "Vzz_axis": "at 85° to its shortest bond (to S)", "isotope": "87Rb", "quadrupole_coupling_size_MHz": 11.0, "highest_NQR_line_MHz": 5.53}, "Tl": {"Vzz_1e21_V_per_m2": -34.0, "asymmetry": 0.75}, "Te": {"Vzz_1e21_V_per_m2": 44.1, "asymmetry": 0.49}, "S": {"Vzz_1e21_V_per_m2": 11.2, "asymmetry": 0.01, "isotope": "33S", "quadrupole_coupling_size_MHz": 18.7, "highest_NQR_line_MHz": 9.37}}}, "ground_state": {"method": "r²SCAN+rVV10", "program": "dft", "energy_above_hull_meV_per_atom": 18, "magnetic_order": "none"}, "notes_on_the_results": {"notes": ["At Tl, Te and S, a coarser mesh of k-points may change the gradient by up to a quarter, or by 0.04 × 10²¹ V/m² where it is small.", "The remaining notes are on the crystal's structure and ground state.", "The crystal's relaxation moved far from the starting structure."]}, "run_times": {"this_property": ["r²SCAN+rVV10 single point with electric field gradients, 2 runs (10 atoms): 19 s (1,100 k-points) and 23 s (560 k-points) on 16 vCPUs."]}}